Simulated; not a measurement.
{"formula": "HgNpCl5", "space_group": "P-1", "property": "effective masses", "method": {"name": "r²SCAN+rVV10 without spin–orbit coupling or phonons, as the bare bands' conductivity masses, averaged over each edge's carriers at 300 K", "program": "The DFT code and BoltzTraP2 26.3.1"}, "notes": ["A carrier's mass is the harmonic mean over directions.", "The distance to the next band is the least at one k-point, among the states within 0.1 eV of the edge.", "A density-of-states mass is that of one band with both spins which would hold as many carriers.", "The moments are held in their order, which a real crystal may have lost at 300 K. Another order, even of nearly the same energy, can halve or double a heavy mass.", "Values are capped at 50 mₑ. A heavier mass is only rough, and the interpolation's noise can make it far too light.", "In reality an actinide's 5f bands are much changed by spin–orbit coupling and by correlation, which are left out, so the figures for any edge that is made of them are only a rough guide.", "Coordinates of k are in the reciprocal axes of the conventional cell.", "The remaining notes are on the crystal's structure and ground state.", "A partly filled 5f shell has several states in r²SCAN, and a calculation can end in one that is up to 0.1 eV per atom above the lowest, with another gap and another ranking of the magnetic orders.", "The ground state's moments on neptunium are the spins alone, without the orbital moments that spin–orbit coupling brings. The real moments on neptunium, and their order, may be quite different, or they may vanish.", "r²SCAN puts the filled 5f levels of neptunium too high and the empty ones too low, so the real gap may be much wider than r²SCAN's, as it was by 1.5 to 2 eV in our tests of three dioxides.", "r²SCAN+rVV10 can choose the wrong magnetic order, or give one to a crystal that really has none."], "caution": "Some of these results are doubtful; see the notes after them.", "structure": {"cell": {"a": 6.281, "b": 8.07, "c": 9.212, "alpha": 67.65, "beta": 79.26, "gamma": 76.22}, "sites": [["Hg", "2i", 0.4329, 0.3849, 0.1316], ["Np", "1a", 0, 0, 0], ["Np", "1g", 0, 0.5, 0.5], ["Cl", "2i", 0.0488, 0.2627, 0.0733], ["Cl", "2i", 0.1886, 0.7563, 0.261], ["Cl", "2i", 0.2649, 0.5007, 0.6727], ["Cl", "2i", 0.2857, 0.2405, 0.4161], ["Cl", "2i", 0.3796, 0.9887, 0.8362]], "relaxed_in": "r²SCAN+rVV10", "starting_structure": "a calculated one from the Alexandria database"}, "values": {"electron_mass_mₑ": 16, "electron_masses_by_direction_mₑ": {"at 13° from the normal to the ab plane": 7.7, "at 13° from [110]": 26, "at 23° from the normal to the bc plane": 44}, "electron_mass_within_layers_mₑ": 13, "electron_density_of_states_mass_mₑ": 5.8, "effective_density_of_conduction_states_at_300_K_per_cm3": 3.5e+20, "conduction_bottom_at": "Γ", "distance_to_the_next_conduction_band_of_its_spin_eV": 0.03, "distance_to_the_conduction_bottom_of_the_other_spin_eV": 0.59, "hole_mass_mₑ": 31, "hole_masses_by_direction_mₑ": {"at 2° from b": 16, "at 2° from the normal to the bc plane": 41, "at 5° from the normal to the ab plane": "over 50"}, "hole_mass_within_layers_mₑ": 35, "hole_density_of_states_mass_mₑ": 8.8, "effective_density_of_valence_states_at_300_K_per_cm3": 6.6e+20, "valence_top_at": "zone-boundary point k = (0.5, 0, 0)", "distance_to_the_next_valence_band_of_its_spin_eV": 0.08, "distance_to_the_valence_top_of_the_other_spin_eV": 0.46}, "ground_state": {"method": "r²SCAN+rVV10", "program": "dft", "energy_above_hull_meV_per_atom": 72, "magnetic_order": "ferromagnetic", "kind_of_order_is_decided_in_this_method": false}, "notes_on_the_results": {"notes": ["Holes, whose edge lies at the zone-boundary point k = (0.5, 0, 0): 15.6 mₑ at 2° from b, 40.8 at 2° from the normal to the bc plane and 100 at 5° from the normal to the ab plane, with a harmonic mean of 30.5. Within the layers the mass runs from 22.1 mₑ at 6° from [1−10] to 85 at 17° from the normal to the ab plane, with a harmonic mean of 35.0, or 30.6 with the heavier counted as 50. Their density-of-states mass, that of one band with both spins which would hold as many carriers as all their valleys do, is 8.81 mₑ. At the edge's own wavevector, the next band of its spin lies 0.08 eV lower. Among the states within 0.1 eV of the edge, that vertical distance is no smaller. The other spin's edge lies about 0.46 eV lower.", "The gap of these bands, 1.42 eV, is well under HSE06's, 2.69, so their edges may be other states than the real ones, or have other shapes.", "The remaining notes are on the crystal's structure and ground state.", "The crystal's relaxation moved far from the starting structure.", "The magnetic order is undecided, since the lowest states are too close to rank with confidence."], "on_the_method": {"known_error": "We have no test on magnets or on bands as narrow as its electrons' and holes', whose masses depend strongly on the functional, and whose real carriers often hop as small polarons."}}, "run_times": {"this_property": ["r²SCAN+rVV10 single point with band energies, 4 runs (14 atoms, 96 k-points, spin-polarised): from 2.6 min (bands at 71 k-points) to 3.9 min (bands at 320 k-points) on 16 vCPUs (Intel Xeon), summing to 13 min.", "BoltzTraP2, band interpolation and Boltzmann transport (14 atoms, 14 bands, 343 irreducible k-points): 6 s on 4 vCPUs (AMD EPYC).", "Together these used 3.5 vCPU-hours."]}}